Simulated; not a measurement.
{"formula": "Hf7TiO16", "space_group": "P1", "property": "surface energy and band edges", "of": {"face": "(1 0 -1)", "terminations": ["half a plane of O, with O at 0.42 Å and O at 0.52 Å beneath it as cut", "half a plane of O, with 2 O at 0.67 Å beneath it as cut"]}, "method": {"name": "r²SCAN on a slab", "program": "dft"}, "notes": ["The cut leaves half of one plane on each side, and a face that ends in a whole plane can have very different values.", "The cut breaks 15.6 Hf–O (2.07 to 2.26 Å) and 1.1 Ti–O (1.84 Å) bonds per nm², for the two new faces together.", "The slab's two sides differ, so its energy and stress are their means, and any pair of numbers is in the order of the terminations.", "The slab is bare and stoichiometric. A learned potential (PET-OMat) chose its cut.", "The values leave out spin–orbit coupling.", "The remaining notes are on the crystal's structure and ground state.", "In a wide-gap oxide of Ti, V, Nb, Ta, Mo or W, the gap in r²SCAN is typically 0 to 15% below the measured edge of absorption, by our tests."], "caution": "Some of these results are doubtful; see the notes after them.", "values": {"mean_surface_energy_J_per_m2": null, "ionisation_energy_eV": null, "electron_affinity_eV": null}, "structure": {"cell": {"a": 7.06, "b": 7.124, "c": 7.235, "alpha": 118.87, "beta": 119.17, "gamma": 90.49}, "sites": [["Hf", "1a", 0, 0, 0], ["Hf", "1a", 0.0075, 0.5163, 0.0634], ["Hf", "1a", 0.0269, 0.5351, 0.5632], ["Hf", "1a", 0.4781, 0.4805, 0.4979], ["Hf", "1a", 0.4913, 0.5043, 0.9958], ["Hf", "1a", 0.5164, 0.0303, 0.5565], ["Hf", "1a", 0.9709, 0.9864, 0.4948], ["Ti", "1a", 0.5167, 0.0335, 0.071], ["O", "1a", 0.0901, 0.3517, 0.2545], ["O", "1a", 0.1578, 0.5201, 0.8902], ["O", "1a", 0.1704, 0.915, 0.8098], ["O", "1a", 0.2937, 0.1664, 0.6597], ["O", "1a", 0.3516, 0.706, 0.3921], ["O", "1a", 0.3646, 0.1249, 0.3001], ["O", "1a", 0.3793, 0.6273, 0.7487], ["O", "1a", 0.4819, 0.3355, 0.1593], ["O", "1a", 0.5891, 0.8594, 0.2433], ["O", "1a", 0.6491, 0.0246, 0.9026], ["O", "1a", 0.6568, 0.4096, 0.7998], ["O", "1a", 0.8001, 0.6686, 0.6678], ["O", "1a", 0.8363, 0.2129, 0.3938], ["O", "1a", 0.8638, 0.6293, 0.3029], ["O", "1a", 0.8755, 0.1294, 0.7555], ["O", "1a", 0.9851, 0.8443, 0.1669]], "relaxed_in": "r²SCAN", "starting_structure": "an ordered model of a disordered alloy, made by putting other elements into a structure from the Materials Project or the Crystallography Open Database and relaxing it with the learned potential PET-OMat", "slab": {"atoms": 144, "thickness_A": 17.6, "surface_cell": {"a": 7.24, "b": 12.42, "gamma": 91.1}}}, "ground_state": {"method": "r²SCAN", "program": "dft", "energy_above_hull_meV_per_atom": 38, "magnetic_order": "none"}, "notes_on_the_results": {"notes": ["As cut, the slab has an electric field inside, from a polar cut or from charge that passes between its sides, and it wasn't relaxed. Another termination of this face needn't have one. Such a field tilts a slab's levels, and makes its energy depend on its thickness. So its figures are unreliable, and none is given as a value."], "on_the_method": {"known_error": "None applies, since it gives no value."}}, "run_times": {"this_property": ["The learned potential PET-OMat, first guess at the structure, which DFT may not use (24 atoms): 14 s on 4 vCPUs (AMD EPYC).", "The learned potential PET-OMat, screening and relaxations of candidate slabs, 5 runs (at most 128 atoms): from 2.8 min to 6.6 min (both of those: 1 face) on 16 vCPUs, summing to 25 min.", "r²SCAN single point, 33 runs: from 23 s (96 atoms, 2 k-points, cell with vacuum) to 21 min (144 atoms, 40 k-points, cell with vacuum) on 16 vCPUs, summing to 2.6 h.", "r²SCAN single point, 7 runs: from 28 s (24 atoms, 45 k-points) to 4.4 min (96 atoms, 6 k-points, cell with vacuum) on 4 vCPUs, summing to 8.7 min.", "r²SCAN relaxation in a fixed cell (96 atoms, 6 k-points, cell with vacuum, 7 steps): 7 s on one H100 GPU.", "r²SCAN relaxation in a fixed cell (144 atoms, 6 k-points, cell with vacuum, 8 steps): 6.7 min on 16 vCPUs (Intel Xeon).", "r²SCAN single point with band energies (144 atoms, 6 k-points, bands at 17 k-points, cell with vacuum): 5.6 min on 16 vCPUs (AMD EPYC).", "r²SCAN single point with band energies (24 atoms, 3×3×3 k-mesh, bands at 1 k-point): 28 s on 4 vCPUs (AMD EPYC).", "HSE06 single point with band energies (24 atoms, 3×3×3 k-mesh, bands at 2 k-points): 59 s on 16 vCPUs (AMD EPYC).", "HSE06 single point (96 atoms, 2 k-points, cell with vacuum): 62 min on 16 vCPUs (AMD EPYC).", "Together these used 68 vCPU-hours and 7 s of an H100.", "These runs were for 12 cuts of its faces together."]}}